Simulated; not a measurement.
{"formula": "La2RhBi4", "space_group": "P-4m2", "property": "surface energy and work function", "of": {"face": "(1 0 0)", "terminations": ["LaRhBi2, with LaBi2 at 2.31 Å beneath it as cut", "LaBi2, with LaRhBi2 at 2.32 Å beneath it as cut"]}, "method": {"name": "r²SCAN+rVV10 on a slab", "program": "dft", "known_error": "In our r²SCAN tests, work functions were 0.2 eV too low on average and up to 0.7 (37 faces of 16 crystals), and five elements' mean surface energies within 21% of measurement; compounds' are untested."}, "notes": ["The surface stress is rough: in our test on one face of a metal, it went from 0.8 to 1.9 N/m with the mesh and the thickness.", "The cut breaks 13.2 La–Bi (3.40 to 3.53 Å), 4.4 Bi–Bi (3.27 Å), 2.2 La–Rh (3.23 Å) and 2.2 Rh–Bi (2.67 Å) bonds per nm², for the two new faces together.", "The slab's two sides differ, so its energy and stress are their means, and any pair of numbers is in the order of the terminations.", "The slab is bare and stoichiometric. A learned potential (PET-OMat) chose its cut and starting positions, from which r²SCAN+rVV10 relaxed it, with its middle held. A reconstruction may have been missed, and no other thickness was tried.", "The values leave out spin–orbit coupling."], "structure": {"cell": {"a": 4.63, "c": 9.824}, "sites": [["La", "2g", 0, 0.5, 0.2291], ["Rh", "1a", 0, 0, 0], ["Bi", "1c", 0.5, 0.5, 0.5], ["Bi", "1d", 0, 0, 0.5], ["Bi", "2g", 0, 0.5, 0.8638]], "relaxed_in": "r²SCAN+rVV10", "starting_structure": "a calculated one, made by putting other elements into a structure from the Materials Project or the Crystallography Open Database and relaxing it with the learned potential PET-OMat", "slab": {"atoms": 21, "thickness_A": 13.9, "surface_cell": {"a": 4.63, "b": 9.82, "gamma": 90.0}}}, "values": {"mean_surface_energy_J_per_m2": 0.94, "work_function_eV": [3.83, 3.86], "mean_tensile_surface_stress_averaged_over_directions_N_per_m": 0.9, "outer_atoms_move_out_from_slab_middle_A": [{"La": -0.16, "Rh": -0.15, "Bi": {"least": -0.09, "greatest": 0.44}}, {"La": -0.25, "Bi": {"least": -0.07, "greatest": 0.22}}]}, "ground_state": {"method": "r²SCAN+rVV10", "program": "dft", "energy_above_hull_meV_per_atom": 80, "magnetic_order": "none"}, "notes_on_the_results": {"notes": ["Another cut of this face gives 0.92 J/m²."]}, "run_times": {"this_property": ["The learned potential PET-OMat, first guess at the structure, which DFT may not use (7 atoms): 12 s on 4 vCPUs (AMD EPYC).", "The learned potential PET-OMat, screening and relaxations of candidate slabs, 3 runs (at most 112 atoms): from 66 s (1 face) to 5.1 min (12 faces) on 16 vCPUs, summing to 7.3 min.", "r²SCAN+rVV10 relaxation in a fixed cell, 6 runs (cell with vacuum): from 22 s (14 atoms, 64 k-points, 5 steps) to 9.7 min (56 atoms, 16 k-points, 7 steps) on 16 vCPUs, summing to 22 min.", "r²SCAN+rVV10 single point, 12 runs: from 8 s (7 atoms, 1,008 k-points) to 3.0 min (28 atoms, 81 k-points, cell with vacuum) on 16 vCPUs, summing to 14 min.", "Together these used 12 vCPU-hours.", "These runs were for 6 cuts of its faces together."]}}